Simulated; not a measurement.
{"formula": "CsGdMnTe3", "space_group": "Cmcm", "property": "magnetic ground state among collinear orders", "method": {"name": "r²SCAN+rVV10", "program": "dft", "known_error": "On insulators without a U in our tests, it told rightly whether a magnet has a net moment or is an antiferromagnet in 124 of 135, missed measured ordered moments by 0.4 μB on average, and gave an order to 9 of 22 that really have none. Its competing phases and elements may have used any of our builds. Put on one zero, their energies agreed within 0.13 meV per atom in nine of ten, but about one magnetic run in fifty ended in another state."}, "notes": ["The moments are spins alone, and a site's is that within a sphere whose radius is about 0.4 of its atom's shortest bond.", "The values with spin–orbit coupling rest on a further run, with no atom moved and the spins started along c. All the others leave it out.", "Without a U, the gap in r²SCAN+rVV10 of a compound with moments on an open d shell can be several times too narrow.", "With spin–orbit coupling a gap in r²SCAN+rVV10 is usually too narrow, so it needn't be nearer the real one than the gap without."], "caution": "Some of these results are doubtful; see the notes after them.", "values": {"magnetic_order": "antiferromagnetic", "kind_of_order_is_decided_in_this_method": true, "net_moment_μB_per_formula_unit": 0.0, "site_moments_μB": {"Gd": [7.03, -7.03], "Mn": [4.27, -4.27]}, "with_spin_orbit": {"sizes_of_spin_moments_μB": {"Gd": 7.0, "Mn": 4.27}}, "without_it_on_the_same_k_points": {"sizes_of_spin_moments_μB": {"Gd": 7.03, "Mn": 4.27}}, "list_of_orders": [{"order": "the ground state's order (spins opposed in all of the Mn–Mn pairs at 4.48 Å, none at 6.05 Å, half of the Gd–Mn pairs at 3.77 Å and half at 8.22 Å)", "energy_meV_per_magnetic_atom": -31}, {"order": "spins opposed in all of the Mn–Mn pairs at 4.48 Å, all at 6.05 Å, half of the Gd–Mn pairs at 3.77 Å and all at 8.22 Å", "energy_meV_per_magnetic_atom": -21}, {"order": "spins opposed in all of the Mn–Mn pairs at 4.48 Å, all at 6.05 Å, half of the Gd–Mn pairs at 3.77 Å and none at 8.22 Å", "energy_meV_per_magnetic_atom": -21}, {"order": "Gd opposed to Mn (spins opposed in none of the Mn–Mn pairs at 4.48 Å, none at 6.05 Å, all of the Gd–Mn pairs at 3.77 Å and all at 8.22 Å)", "energy_meV_per_magnetic_atom": -7.3}, {"order": "parallel spins", "energy_meV_per_magnetic_atom": 0}]}, "structure": {"cell": {"a": 4.459, "b": 16.682, "c": 11.789}, "sites": [["Cs", "4c", 0, 0.2568, 0.25], ["Gd", "4a", 0, 0, 0], ["Mn", "4c", 0, 0.5399, 0.25], ["Te", "4c", 0, 0.942, 0.25], ["Te", "8f", 0, 0.3754, 0.5555]], "relaxed_in": "r²SCAN+rVV10", "starting_structure": "a calculated one from the Open Quantum Materials Database"}, "ground_state": {"method": "r²SCAN+rVV10", "program": "dft", "energy_above_hull_meV_per_atom": 0}, "notes_on_the_results": {"notes": ["By their coarse meshes of k-points, the list's energies can be several meV off.", "Mn spins are opposed in all of the Mn–Mn pairs at 4.46 Å and in none at 6.04 Å. Gd spins are opposed in all of the Gd–Gd pairs at 4.46 Å and in all at 5.89 Å.", "This is the lowest state found from ten collinear starts. The list's distances and energies, per Gd or Mn atom, are from rougher runs with fewer k-points, on the structure relaxed from parallel spins. With the two compared states relaxed and with the full k-points, this state lies 32 meV per Gd or Mn atom below parallel spins. The list leaves out further states, from −20 up.", "In its magnetic order, a distortion shifts atoms by up to 0.01 Å, which is averaged out in the structure that is given.", "The ground state's band edges weren't searched for again with spin–orbit coupling, so its gap with that may be too wide."]}}